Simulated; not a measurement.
{"formula": "Ba2Mg16Zn", "space_group": "R3m", "property": "relaxed structure and formation energy", "method": {"name": "r²SCAN", "program": "dft", "known_error": "On alloys and other crystals with few anions or none in our tests, it missed measured formation enthalpies by 0.05 eV per atom and volumes by 1.5% on average. Its competing phases and elements may have used any of our builds. Put on one zero, their energies agreed within 0.13 meV per atom in nine of ten, but about one magnetic run in fifty ended in another state."}, "notes": ["A learned potential took the relaxation's first steps, and DFT finished it. No distortion of lower symmetry was looked for, except any that an order of spins or orbitals brings, so the crystal may be unstable against one.", "The hull is built from a list of measured and predicted phases of these elements, in the same method. Most of those were relaxed by a learned potential and then loosely by DFT, which in a few left the potential's cell as it was.", "The states at the Fermi level are averaged over about 0.1 eV.", "A label such as Ba1 counts that element's sites, in the structure's order.", "The formation energy is relative to bcc Ba, hcp Mg and hcp Zn.", "Our list of phases has no other structure of this formula, so none was compared."], "structure": {"cell": {"a": 10.547, "c": 15.426}, "sites": [["Ba", "3a", 0, 0, 0], ["Ba", "3a", 0, 0, 0.3275], ["Mg", "3a", 0, 0, 0.579], ["Mg", "9b", 0.1646, 0.8354, 0.8427], ["Mg", "9b", 0.1676, 0.8324, 0.1518], ["Mg", "9b", 0.1695, 0.8305, 0.4975], ["Mg", "18c", 0.0001, 0.2916, 0.6644], ["Zn", "3a", 0, 0, 0.7684]], "relaxed_in": "r²SCAN", "before_relaxation": {"source": "a calculated one from the Alexandria database", "space_group": "R3m", "cell": {"a": 10.566, "c": 15.454}, "sites": [["Ba", "3a", 0, 0, 0], ["Ba", "3a", 0, 0, 0.3284], ["Mg", "3a", 0, 0, 0.5778], ["Mg", "9b", 0.1651, 0.8349, 0.8441], ["Mg", "9b", 0.1673, 0.8327, 0.1512], ["Mg", "9b", 0.1693, 0.8307, 0.4982], ["Mg", "18c", 0.0001, 0.292, 0.6649], ["Zn", "3a", 0, 0, 0.7679]]}}, "values": {"formation_energy_eV_per_atom": -0.056, "energy_above_hull_meV_per_atom": 28, "cohesive_energy_eV_per_atom": 1.79, "band_gap_eV": 0.0, "states_at_fermi_level_per_eV_per_atom": 0.49, "unenhanced_sommerfeld_coefficient_mJ_per_K2_per_mol_of_atoms": 1.16, "density_g_per_cm3": 2.44, "volume_Å3_per_atom": 26.07, "magnetic_order": "none", "dimensions_of_bonding": 3, "is_polar": true, "nearest_neighbours_Å": {"Mg–Zn": 2.92, "Mg–Mg": 3.01, "Ba–Zn": 3.57, "Ba–Mg": 3.75}, "neighbours": {"Ba1": "1 Zn at 3.57 Å and 18 Mg at 3.75 to 4.11 Å", "Ba2": "19 Mg at 3.76 to 4.09 Å", "Mg1": "1 Zn at 2.92 Å, 12 Mg (9 at 3.34 and 3 at 3.36 Å) and 1 Ba at 3.88 Å", "Mg2": "8 Mg at 3.01 to 3.25 Å, 1 Zn at 3.22 Å and 3 Ba (1 at 3.86, 1 at 3.87 and 1 at 4.11 Å) [distorted icosahedron]", "Mg3": "9 Mg at 3.07 to 3.36 Å and 3 Ba (1 at 3.85, 1 at 3.88 and 1 at 4.09 Å) [distorted icosahedron]", "Mg4": "9 Mg at 3.01 to 3.34 Å, 1 Zn at 3.14 Å and 2 Ba at 3.97 and 4.06 Å [icosahedron]", "Mg5": "9 Mg at 3.01 to 3.34 Å, 1 Zn at 3.47 Å and 2 Ba at 3.75 and 3.76 Å [distorted icosahedron]", "Zn": "13 Mg at 2.92 to 3.47 Å and 1 Ba at 3.57 Å"}, "lowest_mixture_of_other_formulas": [{"formula": "Ba2Mg17", "space_group": "R-3m", "share_of_atoms": 0.616, "formation_energy_eV_per_atom": -0.068, "structure_is_from": "the Materials Project"}, {"formula": "BaMg9Zn2", "space_group": "I4_1/amd", "share_of_atoms": 0.316, "formation_energy_eV_per_atom": -0.113, "structure_is_from": "Alexandria"}, {"formula": "Ba6Mg23", "space_group": "Fm-3m", "share_of_atoms": 0.068, "formation_energy_eV_per_atom": -0.084, "structure_is_from": "the Materials Project"}], "energy_above_that_mixture_meV_per_atom": 28}, "notes_on_the_results": {"notes": ["The relaxed crystal is itself among the listed phases, one from Alexandria.", "No moments survive from a start with parallel spins."]}, "run_times": {"relaxation_and_ground_state": ["The learned potential PET-MAD, first guess at the structure, which DFT may not use (19 atoms): 14 s on 4 vCPUs (AMD EPYC).", "r²SCAN single point, 2 runs (19 atoms): 18 s (80 k-points, light settings) and 44 s (3×3×3 k-mesh, spin-polarised) on 4 vCPUs (AMD EPYC).", "r²SCAN single point, 2 runs (19 atoms): 12 s (80 k-points, spin-polarised, light settings) and 15 s (200 k-points) on 16 vCPUs (AMD EPYC).", "r²SCAN relaxation (19 atoms, 108 k-points, 4 steps): 16 s on 16 vCPUs (AMD EPYC).", "r²SCAN single point with band energies (19 atoms, 108 k-points, bands at 69 k-points): 22 s on 16 vCPUs (AMD EPYC).", "Together these used 22 vCPU-minutes."]}}